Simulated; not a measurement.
{"formula": "Cs2HfIBr5", "space_group": "I4mm", "property": "relaxed structure and formation energy", "method": {"name": "r²SCAN+rVV10", "program": "dft"}, "notes": ["A learned potential took the relaxation's first steps, and DFT finished it. No distortion of lower symmetry was looked for, except any that an order of spins or orbitals brings, so the crystal may be unstable against one.", "The values with spin–orbit coupling rest on a further run, with no atom moved. All the others leave it out.", "The hull is built from a list of measured and predicted phases of these elements, in the same method. Most of those were relaxed by a learned potential and then loosely by DFT, which in a few left the potential's cell as it was.", "In our tests the cohesive energies of 22 transition metals missed by 0.4 eV per atom on average, and a compound carries its elements' errors in proportion.", "A label such as Br1 counts that element's sites, in the structure's order.", "The formation energy is relative to bcc Cs, hcp Hf, solid I₂ and solid Br₂.", "Our list of phases has no other structure of this formula, so none was compared.", "The gap of a halide in r²SCAN+rVV10 is typically 25 to 35% too narrow, by our tests.", "With spin–orbit coupling a gap in r²SCAN+rVV10 is usually too narrow, so it needn't be nearer the real one than the gap without."], "values": {"formation_energy_eV_per_atom": -1.841, "energy_above_hull_meV_per_atom": 7, "cohesive_energy_eV_per_atom": 3.74, "band_gap_eV": 3.02, "gap_is_direct": false, "least_direct_gap_eV": 3.04, "density_g_per_cm3": 4.93, "volume_Å3_per_atom": 36.34, "magnetic_order": "none", "formation_energy_with_spin_orbit_eV_per_atom": -1.836, "band_gap_with_spin_orbit_eV": 2.73, "least_direct_gap_with_spin_orbit_eV": 2.73, "dimensions_of_bonding": 3, "is_polar": true, "nearest_neighbours_Å": {"Hf–Br": 2.61, "Hf–I": 2.86, "Cs–Br": 3.86}, "neighbours": {"Cs": "10 Br (4 at 3.86, 2 at 3.87 and 4 at 3.88 Å) and 2 I at 3.87 Å [CsBr₁₀I₂ cuboctahedron]", "Hf": "5 Br at 2.61 Å and 1 I at 2.86 Å [HfBr₅I octahedron]", "I": "1 Hf at 2.86 Å and 4 Cs at 3.87 Å", "Br1": "1 Hf at 2.61 Å and 4 Cs at 3.87 Å", "Br2": "1 Hf at 2.61 Å and 4 Cs (2 at 3.86 and 2 at 3.88 Å)"}, "lowest_mixture_of_other_formulas": [{"formula": "Cs2HfBr6", "space_group": "Fm-3m", "share_of_atoms": 0.833, "formation_energy_eV_per_atom": -1.926, "structure_is_from": "the Materials Project"}, {"formula": "Cs2HfI6", "space_group": "Fm-3m", "share_of_atoms": 0.167, "formation_energy_eV_per_atom": -1.458, "structure_is_from": "the Materials Project"}], "energy_above_that_mixture_meV_per_atom": 7}, "structure": {"cell": {"a": 7.741, "c": 10.916}, "sites": [["Cs", "4b", 0, 0.5, 0], ["Hf", "2a", 0, 0, 0.2472], ["I", "2a", 0, 0, 0.5091], ["Br", "2a", 0, 0, 0.0084], ["Br", "8c", 0.2384, 0.2384, 0.2513]], "relaxed_in": "r²SCAN+rVV10", "before_relaxation": {"source": "a calculated one from the Alexandria database", "space_group": "I4mm", "cell": {"a": 8.034, "c": 11.329}, "sites": [["Cs", "4b", 0, 0.5, 0], ["Hf", "2a", 0, 0, 0.2474], ["I", "2a", 0, 0, 0.5027], ["Br", "2a", 0, 0, 0.0162], ["Br", "8c", 0.231, 0.231, 0.2508]]}}, "notes_on_the_results": {"notes": ["No moments survive from a start with parallel spins.", "The band gap is indirect, from Γ to the zone-boundary point k = (0.5, 0.5, 0). The least direct gap lies at Γ. Here k is in the reciprocal axes of the conventional cell."], "on_the_method": {"known_error": "On compounds with a large volume per atom in our tests, it missed measured formation enthalpies by 0.06 eV per atom and volumes by 1.7% on average. Its competing phases and elements may have used any of our builds. Put on one zero, their energies agreed within 0.13 meV per atom in nine of ten, but about one magnetic run in fifty ended in another state."}}, "run_times": {"relaxation_and_ground_state": ["The learned potential PET-MAD, first guess at the structure, which DFT may not use (9 atoms): 11 s on 4 vCPUs (Intel Xeon).", "r²SCAN+rVV10 single point, 2 runs (9 atoms, 3×3×3 k-mesh): 7 s and 14 s (spin-polarised) on 4 vCPUs (AMD EPYC).", "r²SCAN+rVV10 relaxation (9 atoms, 3×3×3 k-mesh, 6 steps): 16 s on 4 vCPUs (AMD EPYC).", "r²SCAN+rVV10 relaxation (9 atoms, 5×5×5 k-mesh, 2 steps): 6 s on 16 vCPUs (AMD EPYC).", "r²SCAN+rVV10 single point with band energies, 2 runs (9 atoms, 3×3×3 k-mesh): 12 s (bands at 15 k-points) and 18 s (bands at 38 k-points) on 4 vCPUs (AMD EPYC).", "r²SCAN+rVV10+SOC single point with band energies, 2 runs (9 atoms, 3×3×3 k-mesh): 7 s (bands at 9 k-points) and 8 s (with a search for the band edges over many further k-points) on 16 vCPUs (Intel Xeon).", "Together these used 11 vCPU-minutes."]}}